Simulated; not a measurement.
{"formula": "BaTiGe3O9", "space_group": "P-6c2", "property": "second-order optical susceptibility", "method": {"name": "r²SCAN perturbation theory to third order, for the electrons at low frequency with the ions held", "program": "The DFT code, with our own scripts for the figures over directions", "known_error": "In our tests on 17 crystals with gaps over 1.5 eV in r²SCAN, a main entry was typically 15% from the one measured with infrared light and at worst 3 times it, in NaNO₂, and small entries were far rougher."}, "notes": ["The response has local fields but no excitons, and keeps r²SCAN's own gap, which is about 3.7 eV on its k-mesh, though a mesh can miss the band edges.", "d is half of χ⁽²⁾, in Voigt's notation with x along a and z along c. Symmetry, and Kleinman's at low frequency, gives the entries that aren't listed, and all change sign in the inverted crystal.", "A powder's d is Kurtz and Perry's root mean square over orientations, which ignores phase matching. The largest d is a size, without its sign.", "Miller's ratio is the powder's d over the cube of the mean linear susceptibility.", "A direction in square brackets is a lattice vector's.", "The remaining notes are on the crystal's structure and ground state.", "In a wide-gap oxide of Ti, V, Nb, Ta, Mo or W, the gap in r²SCAN is typically 0 to 15% below the measured edge of absorption, by our tests."], "values": {"powder_d_pm_per_V": 0.11, "largest_d_with_pump_and_harmonic_polarised_alike_pm_per_V": 0.15, "light_polarised_for_that_d": "along [1 −1 0]", "d_pm_per_V": {"d22": 0.15}, "refractive_indices_for_light_polarised": {"across c": 1.825, "along c": 1.897}, "miller_ratio_pm_per_V": 0.007}, "measured": ["Measured on BaTiGe3O9 (hexagonal, benitoite-like superstructure): refractive index 1.838 (single crystal, at 589 nm, in the basal plane, 298 K, quenched).", "Measured on BaTiGe3O9 (hexagonal, benitoite-like superstructure): refractive index 1.886 (single crystal, at 589 nm, along c, 298 K, quenched)."], "structure": {"cell": {"a": 6.825, "c": 10.201}, "sites": [["Ba", "2a", 0, 0, 0], ["Ti", "2c", "1/3", "2/3", 0], ["Ge", "6k", 0.4448, 0.0329, 0.25], ["O", "6k", 0.3929, 0.2634, 0.25], ["O", "12l", 0.1088, 0.4199, 0.1078]], "relaxed_in": "r²SCAN", "starting_structure": "a calculated one from the Materials Project"}, "ground_state": {"method": "r²SCAN", "program": "dft", "energy_above_hull_meV_per_atom": 19, "magnetic_order": "none"}, "run_times": {"this_property": ["r²SCAN DFPT Raman tensors and χ⁽²⁾ with their ground state (28 atoms, 18 k-points, further k-points of its own for the field's response): 98 s on 16 vCPUs (AMD EPYC)."]}}